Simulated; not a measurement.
{"formula": "K4AgCu3F12", "space_group": "I4/mmm", "property": "relaxed structure and formation energy", "method": {"name": "r²SCAN+U (U = 3 eV on Cu)", "program": "dft", "known_error": "On oxides, oxysalts and halides of mono- and divalent Cu in our tests, each left out of the fit of its elements' energies, it missed measured formation enthalpies by 0.02 eV per atom on average. Its competing phases and elements may have used any of our builds. Put on one zero, their energies agreed within 0.13 meV per atom in nine of ten, but about one magnetic run in fifty ended in another state."}, "notes": ["A learned potential took the relaxation's first steps, and DFT finished it. No distortion of lower symmetry was looked for, except any that an order of spins or orbitals brings, so the crystal may be unstable against one.", "The hull is built from a list of measured and predicted phases of these elements, in the same method. Most of those were relaxed by a learned potential and then loosely by DFT, which in a few left the potential's cell as it was.", "The energies of the metals with a U, and of O₂, F₂ and Cl₂, each have a shift that is fitted to measured formation enthalpies.", "A label such as Cu1 counts that element's sites, in the structure's order.", "The formation energy is relative to bcc K, fcc Ag, Cu's fitted energy and F₂'s fitted energy.", "Our list of phases has no other structure of this formula, so none was compared.", "r²SCAN+U can choose the wrong magnetic order, or give one to a crystal that really has none.", "Where Cu is beyond divalent, the gap and the moments can be false: r²SCAN with a U gave both to LaCuO₃, whose films are paramagnetic metals (Wang et al., arXiv:2504.07369, 2025).", "With a U, an order of the d orbitals can distort a crystal far more than it really does."], "caution": "Some of these results are doubtful; see the notes after them.", "structure": {"cell": {"a": 8.259, "c": 8.189}, "sites": [["K", "8f", 0.25, 0.25, 0.25], ["Ag", "2a", 0, 0, 0], ["Cu", "2b", 0, 0, 0.5], ["Cu", "4c", 0, 0.5, 0], ["F", "4d", 0, 0.5, 0.25], ["F", "4e", 0, 0, 0.2489], ["F", "8i", 0.2748, 0, 0], ["F", "8j", 0.2655, 0.5, 0]], "relaxed_in": "r²SCAN+U (U = 3 eV on Cu)", "before_relaxation": {"source": "a calculated one from the Alexandria database", "space_group": "Im-3m", "cell": {"a": 8.312}, "sites": [["K", "8c", 0.25, 0.25, 0.25], ["Ag", "2a", 0, 0, 0], ["Cu", "6b", 0, 0.5, 0.5], ["F", "12d", 0.25, 0, 0.5], ["F", "12e", 0.2694, 0, 0]]}}, "values": {"formation_energy_eV_per_atom": -2.314, "energy_above_hull_meV_per_atom": 13, "band_gap_eV": 0.58, "density_g_per_cm3": 4.06, "volume_Å3_per_atom": 13.96, "magnetic_order": "antiferromagnetic", "kind_of_order_is_decided_in_this_method": true, "net_moment_μB_per_formula_unit": 0.0, "dimensions_of_bonding": 3, "is_polar": false, "nearest_neighbours_Å": {"Cu–F": 1.86, "Ag–F": 2.04, "K–F": 2.91}, "neighbours": {"K": "12 F (8 at 2.91 and 4 at 2.92 Å) [KF₁₂ cuboctahedron]", "Ag": "6 F (2 at 2.04 and 4 at 2.27 Å) [AgF₆ octahedron, uneven bonds]", "Cu1": "6 F (4 at 1.94 and 2 at 2.06 Å) [CuF₆ octahedron]", "Cu2": "6 F (2 at 1.86, 2 at 2.05 and 2 at 2.19 Å) [CuF₆ octahedron, uneven bonds]", "F1": "2 Cu at 2.05 Å (180° apart) and 4 K at 2.92 Å", "F2 and F3": "1 Ag at 2.04 to 2.27 Å, 1 Cu at 1.86 to 2.06 Å (Ag–F–Cu 180°) and 4 K at 2.91 to 2.92 Å", "F4": "2 Cu at 1.94 and 2.19 Å (180° apart) and 4 K at 2.91 Å"}, "shortest_distances_of_other_pairs_Å": {"K–Ag": 3.57, "K–Cu": 3.57}, "lowest_mixture_of_other_formulas": [{"formula": "KCuF3", "space_group": "I4/mcm", "share_of_atoms": 0.75, "formation_energy_eV_per_atom": -2.417, "structure_is_from": "the Materials Project"}, {"formula": "KAgF3", "space_group": "Pnma", "share_of_atoms": 0.25, "formation_energy_eV_per_atom": -2.057, "structure_is_from": "the Materials Project"}], "energy_above_that_mixture_meV_per_atom": 13}, "notes_on_the_results": {"notes": ["The crystal's relaxation began in space group Im-3m with 20 atoms in the primitive cell, and didn't keep that symmetry.", "Through its 6 F, Ag shares corners with 6 Cu. Through its 6 F, each Cu shares corners with 2 Ag and 4 Cu (Cu–F–Cu 180°). That count leaves out K.", "Occupations of the d shells' natural orbitals, out of 1 for each spin, with U = 3 eV on Cu: Cu2, majority 1.00 × 3, 0.99, 0.98 and minority 1.00 × 3, 0.98, 0.23; Cu1, majority 1.00 × 2, 0.99 × 3 and minority 1.00 × 3, 0.88, 0.25.", "The electrons with a U may settle in several states, and this is the lowest that a search found in this cell. The orbitals with a U have less symmetry than the starting structure, and the atoms were free to follow.", "Whether the band gap is direct is left open, since the calculated cell, of 40 atoms, is nearly 8 copies of a smaller one, whose bands it folds together.", "The crystal has moments on Ag, which has no U, and in our tests on such compounds the gap in r²SCAN+U was typically a third of HSE06's."]}, "run_times": {"relaxation_and_ground_state": ["The learned potential PET-MAD, first guess at the structure, which DFT may not use (20 atoms): 13 s on 4 vCPUs (AMD EPYC).", "r²SCAN+U single point, 19 runs (20 atoms): from 8 s (32 k-points, spin-polarised) to 59 s (5×5×5 k-mesh, spin-polarised, light settings) on 4 vCPUs, summing to 9.3 min.", "r²SCAN+U single point, 20 runs (spin-polarised): from 13 s (40 atoms, 3×3×3 k-mesh, light settings) to 2.2 min (40 atoms, 256 k-points) on 16 vCPUs, summing to 11 min.", "r²SCAN+U search for the lowest filling of the orbitals, 3 runs (spin-polarised, light settings): from 23 s to 3.8 min (both of those: 20 atoms, 2×2×2 k-mesh) on 4 vCPUs, summing to 4.9 min.", "r²SCAN+U relaxation, 7 runs (spin-polarised): from 20 s (20 atoms, 6×6×6 k-mesh, 5 steps) to 86 s (20 atoms, 6×6×6 k-mesh, 15 steps) on 16 vCPUs, summing to 5.1 min.", "r²SCAN+U single point (20 atoms, 4×4×4 k-mesh, spin-polarised, light settings): 53 s on 4 vCPUs (Intel Xeon).", "r²SCAN+U single point (40 atoms, 32 k-points, spin-polarised, light settings): 33 s on 16 vCPUs (Intel Xeon).", "r²SCAN+U single point with band energies, 2 runs (40 atoms, 5×5×5 k-mesh, spin-polarised): 64 s (bands at 13 k-points) and 92 s (bands at 48 k-points) on 16 vCPUs (Intel Xeon).", "Together these used 6.0 vCPU-hours."]}}